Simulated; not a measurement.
{"formula": "MnFe4Al3", "space_group": "P4/mmm", "property": "Bader charges", "method": {"name": "r²SCAN, with Bader's analysis of the density", "program": "our DFT code", "known_error": "In our tests on over 100 crystals, our DFT code's and VASP's mean charges of an element differed by 0.01 e in the median, and by about 0.3 e at most, in perchlorates, where our DFT code's match a calculation with all the electrons."}, "notes": ["Sites are numbered by element in the order of the structure's list, and are given only where an element's atoms differ by 0.05 e or more.", "A range is over the atoms of one site, which the magnetic order or its distortion makes unlike.", "A Bader charge is not an oxidation state: in a salt it's usually smaller, and in an alloy it also counts how the atoms share the space.", "Our own script averages the atoms' charges, and gives any maximum of the density on a bond between two like atoms of a non-metal or metalloid to those atoms.", "Electrons between the atoms, as in an electride, count as an atom's unless the density has a maximum there.", "The remaining notes are on the crystal's structure and ground state.", "r²SCAN puts the magnetic metals Cr, Fe and Co too low in energy beside many of their compounds, so one that has been made can seem unstable, most of all where that element is among its competing phases.", "r²SCAN can give a metal moments that are too large, or that the real one lacks, and can choose the wrong order."], "caution": "The crystal's structure or ground state is in some doubt; see the notes after the results.", "structure": {"cell": {"a": 2.636, "c": 14.756}, "sites": [["Mn", "1a", 0, 0, 0], ["Fe", "2h", 0.5, 0.5, 0.1272], ["Fe", "2h", 0.5, 0.5, 0.3749], ["Al", "1b", 0, 0, 0.5], ["Al", "2g", 0, 0, 0.2503]], "relaxed_in": "r²SCAN", "starting_structure": "a calculated one from the Alexandria database"}, "values": {"mean_charges_e": {"Mn": 0.26, "Fe": -0.8, "Al": 0.98}, "charges_of_unlike_sites_e": {"Fe1": {"from": -0.71, "to": -0.55}, "Fe2": -0.97, "Al1": 0.96, "Al2": {"from": 0.9, "to": 1.07}}, "mean_basin_volumes_Å3": {"Mn": 12.4, "Fe": 15.5, "Al": 9.4}}, "ground_state": {"method": "r²SCAN", "program": "our DFT code", "energy_above_hull_meV_per_atom": 107, "magnetic_order": "ferrimagnetic", "kind_of_order_is_decided_in_this_method": false}, "notes_on_the_results": {"notes": ["The remaining notes are on the crystal's structure and ground state.", "The crystal's relaxation moved far from the starting structure.", "The magnetic order is undecided, since most of the net moment is that of Mn spins, alone or in chains or layers, on which the other spins' couplings largely cancel, and no order was obtained that differs only in that these alternate.", "In its magnetic order, a distortion shifts atoms by up to 0.02 Å, which is averaged out in the structure that is given."]}, "run_times": {"this_property": ["Our DFT code, r²SCAN single point with Bader charges (8 atoms, 900 k-points, spin-polarised): 75 s on 4 vCPUs (AMD EPYC)."]}}